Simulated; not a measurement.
{"material": "amorphous SiO₂/largely crystalline HfO₂ with an oxide layer of 75% Zr and 25% Pm", "family": "dipole layers between amorphous silica and largely crystalline hafnia", "design": {"dopant": "Zr", "codopant": "Pm", "share": 25}, "added_cations_1e14_per_cm2": {"Pm": 1.81, "Zr": 5.44}, "method": "Learned potentials made this structure. NEP89 quenched the two films, and PET-MAD relaxed them, and then, with every mass set to 25 u, melted the middle of the stack at 5000 K, held it at 3200 K for 4.5 ps, cooled it to 1400 K in 9 ps and then to 100 K, and relaxed it. r²SCAN in our DFT code at 500 eV (PAW, Γ point, dipole correction) then relaxed it for up to 12 steps, towards 0.12 eV/Å. Atoms tagged 0 stayed where the potentials put them, and those tagged 2 moved as one body. The undoped stacks' and crystalline oxides' values were calculated beforehand in our DFT code, with the same PAW files. A threshold shift is the vacuum step of a blank, which is the same stack with a layer of HfO₂, less this stack's. The learned potential is poor for open 4f shells, so it melted La in place of Pm, and only the DFT relaxation tells the two apart. There Pm is trivalent, with its 4f electrons held in the core, so their levels are left out of the gap.", "check_against_measurements": "This method missed its check: for six elements, differences between mean shifts were 0.32 V off, where 0.25 was allowed and predicting no change gives 0.44. That supports a large change's direction, and not its size. The other quantities are unchecked. No measured shift was compared for Pm. No measured shift was compared for Zr.", "limits": "There is no silicon channel, gate metal or fixed charge, and the layer was put at the interface by hand. The potentials have no explicit long-range electrostatics. PET-MAD's energies favour large dipoles more than r²SCAN's do, so it probably exaggerates differences between layers. The slab's free faces can set its gap. The melt's height is fixed by an assumed volume for each oxide, which the added thickness mostly repeats.", "note": "This is one small glass. Its step scatters from glass to glass by 0.6 to 1.2 V, depending on the layer, so only the mean of many is a prediction. A state's shares are as our DFT code divides it among the atoms, and another division would give other shares.", "caution": "Some of these results are doubtful; see the notes after them.", "zero_of_the_shifts": "The blank only adds HfO₂ to HfO₂, which should shift nothing, yet its vacuum step lies 0.26 ± 0.05 V from that of the stack with no layer, for an unknown cause. So the zero of these shifts is unsure by about that much, and those from the blank were mostly more negative than the measured ones. This layer's mean shift is negative from the blank and positive from the stack with no layer, so the calculation doesn't show which way it moves a threshold.", "threshold_shift_of_all_cells_V": {"mean": -0.224, "standard_error": 0.069, "cells": 126, "mean_from_the_stack_with_no_layer": 0.037}, "r2SCAN": {"vacuum_step_hafnia_less_silica_eV": -1.676, "slab_gap_eV": 3.984, "highest_filled_state_shares": {"O": 0.93, "Si": 0.0, "Hf": 0.0, "Zr": 0.0, "Pm": 0.06}, "lowest_empty_state_shares": {"O": 0.4, "Si": 0.0, "Hf": 0.6, "Zr": 0.0, "Pm": 0.0}, "threshold_shift_V": 0.053, "largest_force_left_eV_per_angstrom": 0.106, "dopants": {"Pm": {"effective_coordination_number": 4.69, "oxygen_bond_angstrom": 2.373, "share_of_its_oxygens_on_Si": 0.45, "share_of_its_oxygens_on_Hf": 0.36}, "Zr": {"effective_coordination_number": 5.09, "oxygen_bond_angstrom": 2.069, "share_of_its_oxygens_on_Si": 0.48, "share_of_its_oxygens_on_Hf": 0.41}}, "Si_O_Si_bridges": 40, "oxygens_on_one_Si": 16, "O_O_bonds": 0}, "structure_from_the_learned_potentials": {"cell_angstrom": [10.5, 10.5, 29.0], "elements": "O Si O Si O O O Si Si Si Si O O O O O O O Si O O O O O O O O Si Si O O O Si Si Si Si O O O O O Si O Si Si O O Si O O O Si Si Si O O Si O O O O O O O O O O Si Si O O Si O O O O Hf O Hf O Hf O O O O O O O Hf O O O O Hf O Hf Hf Hf Hf Hf O O O O O O O O Hf Hf O O O O O O O O Hf Hf O O Hf O Hf O O Hf O Hf O Hf O O Hf O Hf O Hf Hf O Hf O O Zr O Pm O Zr O O O O O O O O Zr Pm Zr Zr O O Zr O O O", "tags": "11100011011101111000110011011101001011001111000111100000000100000100000112211211111112122112122122112222121111211122211212222222211211212212112211111111111111111111111", "positions_angstrom": [[1.546, 8.921, 12.064], [6.206, 3.63, 14.274], [6.837, 2.457, 10.1], [8.991, 2.382, 6.264], [5.299, 9.043, 7.163], [9.316, 6.219, 5.178], [6.092, 2.973, 12.765], [8.6, 0.298, 11.27], [4.609, 7.704, 7.746], [2.358, 3.216, 11.086], [7.277, 2.854, 11.641], [10.086, 10.382, 11.676], [9.418, 9.768, 7.525], [3.251, 0.151, 14.424], [6.869, 5.602, 9.459], [4.295, 6.409, 16.441], [4.26, 5.249, 9.444], [3.86, 3.095, 8.051], [1.38, 1.75, 6.623], [6.755, 5.609, 5.17], [3.601, 3.984, 11.784], [4.959, 7.662, 9.329], [10.026, 8.776, 5.177], [5.055, 3.831, 5.911], [8.121, 4.195, 11.682], [8.727, 0.801, 9.735], [8.08, 2.36, 7.617], [3.673, 7.875, 16.396], [9.02, 5.549, 11.537], [2.019, 4.053, 9.699], [10.437, 7.407, 7.375], [5.387, 5.04, 14.36], [5.292, 5.45, 5.844], [2.692, 6.386, 6.195], [2.591, 0.81, 9.306], [8.342, 5.941, 8.803], [5.473, 6.411, 11.53], [9.424, 5.555, 9.922], [0.071, 2.704, 6.536], [8.96, 0.892, 5.559], [2.893, 1.761, 10.569], [0.661, 9.456, 10.862], [10.314, 5.468, 12.457], [6.405, 9.319, 15.479], [9.948, 10.167, 6.027], [8.339, 5.241, 7.363], [8.464, 3.611, 5.345], [7.541, 1.53, 8.914], [7.464, 9.696, 11.556], [6.217, 0.362, 15.04], [7.748, 3.778, 14.611], [4.161, 2.634, 6.529], [5.199, 0.071, 7.678], [8.218, 5.172, 5.744], [0.951, 0.298, 6.024], [2.693, 2.35, 5.857], [10.4, 7.28, 5.744], [2.547, 5.174, 7.288], [3.906, 0.121, 8.656], [10.267, 8.528, 9.846], [8.208, 7.57, 8.644], [5.4, 6.366, 7.211], [3.919, 6.022, 5.16], [6.625, 0.3, 8.385], [1.715, 1.569, 8.186], [1.659, 10.122, 9.804], [4.995, 1.237, 6.552], [9.597, 8.398, 8.375], [3.162, 4.442, 8.616], [3.12, 7.67, 7.089], [1.366, 6.71, 5.343], [5.454, 6.204, 9.914], [5.4, 2.613, 20.08], [1.898, 9.653, 23.835], [1.899, 6.155, 23.84], [10.422, 2.665, 20.178], [3.986, 4.489, 19.622], [1.896, 2.653, 23.836], [2.902, 8.782, 13.471], [0.31, 6.105, 20.2], [4.123, 0.927, 19.647], [4.877, 9.001, 16.048], [2.955, 0.629, 17.77], [5.546, 5.987, 20.143], [5.479, 0.883, 17.956], [4.303, 4.406, 21.826], [5.912, 7.873, 18.477], [9.552, 4.411, 21.825], [3.049, 7.904, 23.411], [2.988, 9.655, 19.951], [8.47, 9.368, 19.558], [9.556, 7.903, 21.826], [3.081, 6.236, 19.831], [3.045, 0.904, 23.408], [6.824, 0.906, 22.023], [1.72, 2.642, 17.882], [0.463, 9.653, 22.306], [5.714, 6.155, 22.31], [6.806, 9.774, 18.612], [9.82, 7.834, 19.688], [9.549, 0.91, 21.823], [1.578, 4.406, 22.021], [9.589, 9.657, 23.774], [9.587, 2.658, 23.776], [8.436, 6.474, 19.368], [9.591, 6.155, 23.782], [0.214, 8.277, 17.929], [7.937, 5.89, 16.744], [4.184, 7.833, 19.713], [9.656, 4.516, 19.655], [6.828, 4.406, 22.02], [5.41, 4.344, 17.951], [2.795, 4.421, 17.87], [10.315, 3.013, 14.931], [4.299, 0.905, 21.826], [7.15, 6.155, 23.839], [4.34, 9.656, 23.784], [2.843, 2.538, 16.211], [6.699, 2.63, 18.236], [8.294, 0.906, 23.408], [2.832, 2.575, 19.598], [4.34, 6.153, 23.779], [8.299, 7.904, 23.41], [1.583, 7.904, 22.02], [3.045, 4.403, 23.41], [7.147, 2.657, 23.837], [6.83, 7.904, 22.022], [5.71, 2.656, 22.31], [7.149, 9.654, 23.836], [9.609, 0.812, 19.724], [7.466, 9.312, 16.734], [5.711, 9.654, 22.311], [10.467, 3.943, 17.847], [8.054, 2.5, 16.812], [0.46, 2.656, 22.307], [2.689, 6.812, 12.971], [8.297, 4.406, 23.409], [1.574, 0.904, 22.019], [1.651, 9.683, 18.44], [0.462, 6.156, 22.31], [5.496, 9.789, 20.172], [6.766, 5.981, 18.388], [4.305, 7.911, 21.829], [4.337, 2.655, 23.778], [0.792, 4.366, 13.789], [9.823, 9.85, 15.009], [8.744, 1.185, 14.807], [8.216, 1.605, 12.211], [9.11, 4.295, 16.147], [7.127, 8.325, 14.413], [5.28, 2.827, 15.421], [0.388, 9.677, 20.175], [2.47, 8.147, 15.372], [8.139, 6.83, 11.989], [1.209, 3.132, 12.196], [2.72, 4.654, 14.483], [7.755, 1.178, 19.177], [4.202, 0.939, 15.834], [9.523, 7.86, 15.739], [6.655, 8.106, 12.418], [3.89, 4.418, 16.092], [10.306, 5.637, 15.228], [3.15, 8.293, 17.885], [4.039, 5.523, 12.861], [4.794, 8.592, 12.972], [0.415, 0.895, 18.167], [7.777, 4.116, 19.088]]}, "structure_after_r2SCAN": {"cell_angstrom": [10.5, 10.5, 29.0], "elements": "O Si O Si O O O Si Si Si Si O O O O O O O Si O O O O O O O O Si Si O O O Si Si Si Si O O O O O Si O Si Si O O Si O O O Si Si Si O O Si O O O O O O O O O O Si Si O O Si O O O O Hf O Hf O Hf O O O O O O O Hf O O O O Hf O Hf Hf Hf Hf Hf O O O O O O O O Hf Hf O O O O O O O O Hf Hf O O Hf O Hf O O Hf O Hf O Hf O O Hf O Hf O Hf Hf O Hf O O Zr O Pm O Zr O O O O O O O O Zr Pm Zr Zr O O Zr O O O", "tags": "11100011011101111000110011011101001011001111000111100000000100000100000112211211111112122112122122112222121111211122211212222222211211212212112211111111111111111111111", "positions_angstrom": [[1.672, 8.814, 11.986], [6.371, 3.448, 14.206], [6.918, 2.414, 10.084], [8.991, 2.382, 6.264], [5.299, 9.043, 7.163], [9.316, 6.219, 5.178], [6.193, 2.929, 12.659], [8.675, 0.177, 11.22], [4.609, 7.704, 7.746], [2.367, 3.152, 11.038], [7.417, 2.76, 11.601], [10.163, 10.3, 11.673], [9.418, 9.768, 7.525], [3.468, -0.018, 14.33], [6.884, 5.573, 9.453], [4.472, 6.148, 16.296], [4.259, 5.235, 9.445], [3.86, 3.095, 8.051], [1.38, 1.75, 6.623], [6.755, 5.609, 5.17], [3.61, 3.9, 11.757], [4.97, 7.638, 9.333], [10.026, 8.776, 5.177], [5.055, 3.831, 5.911], [8.383, 4.015, 11.642], [8.777, 0.735, 9.706], [8.08, 2.36, 7.617], [3.915, 7.633, 16.284], [9.185, 5.429, 11.472], [2.019, 4.03, 9.686], [10.437, 7.407, 7.375], [5.55, 4.843, 14.335], [5.292, 5.45, 5.844], [2.692, 6.386, 6.195], [2.581, 0.778, 9.284], [8.342, 5.941, 8.803], [5.524, 6.309, 11.514], [9.48, 5.51, 9.846], [0.071, 2.704, 6.536], [8.96, 0.892, 5.559], [2.92, 1.71, 10.541], [0.726, 9.371, 10.843], [10.51, 5.438, 12.353], [6.666, 9.05, 15.401], [9.948, 10.167, 6.027], [8.339, 5.241, 7.363], [8.464, 3.611, 5.345], [7.588, 1.489, 8.897], [7.574, 9.539, 11.479], [6.536, 0.099, 14.965], [7.916, 3.55, 14.528], [4.161, 2.634, 6.529], [5.199, 0.071, 7.678], [8.218, 5.172, 5.744], [0.951, 0.298, 6.024], [2.693, 2.35, 5.857], [10.4, 7.28, 5.744], [2.547, 5.174, 7.288], [3.906, 0.121, 8.656], [10.284, 8.477, 9.84], [8.208, 7.57, 8.644], [5.4, 6.366, 7.211], [3.919, 6.022, 5.16], [6.625, 0.3, 8.385], [1.715, 1.569, 8.186], [1.651, 10.08, 9.752], [4.995, 1.237, 6.552], [9.597, 8.398, 8.375], [3.162, 4.442, 8.616], [3.12, 7.67, 7.089], [1.366, 6.71, 5.343], [5.466, 6.171, 9.895], [5.744, 2.26, 19.954], [2.248, 9.289, 23.701], [2.249, 5.791, 23.706], [10.772, 2.315, 20.031], [4.31, 4.137, 19.517], [2.246, 2.289, 23.702], [3.039, 8.629, 13.397], [0.63, 5.753, 20.06], [4.432, 0.581, 19.526], [5.127, 8.764, 15.97], [3.257, 0.307, 17.657], [5.88, 5.629, 20.034], [5.786, 0.545, 17.842], [4.653, 4.042, 21.692], [6.202, 7.534, 18.37], [9.902, 4.047, 21.691], [3.398, 7.54, 23.277], [3.295, 9.331, 19.83], [8.786, 9.027, 19.462], [9.906, 7.539, 21.692], [3.423, 5.892, 19.745], [3.395, 0.54, 23.274], [7.174, 0.542, 21.888], [1.986, 2.323, 17.821], [0.812, 9.289, 22.172], [6.063, 5.791, 22.176], [7.123, 9.45, 18.518], [10.134, 7.477, 19.543], [9.899, 0.546, 21.689], [1.928, 4.042, 21.887], [9.939, 9.293, 23.64], [9.937, 2.294, 23.642], [8.758, 6.119, 19.226], [9.941, 5.791, 23.648], [0.443, 7.973, 17.754], [8.152, 5.644, 16.607], [4.493, 7.502, 19.593], [9.962, 4.174, 19.524], [7.178, 4.043, 21.886], [5.687, 4.021, 17.821], [3.05, 4.106, 17.825], [10.472, 2.843, 14.761], [4.649, 0.541, 21.692], [7.5, 5.791, 23.705], [4.69, 9.292, 23.65], [3.058, 2.254, 16.134], [7.001, 2.292, 18.091], [8.644, 0.542, 23.274], [3.164, 2.226, 19.506], [4.69, 5.789, 23.645], [8.649, 7.54, 23.276], [1.933, 7.541, 21.886], [3.395, 4.039, 23.276], [7.496, 2.293, 23.703], [7.18, 7.54, 21.888], [6.059, 2.292, 22.176], [7.499, 9.29, 23.702], [9.929, 0.452, 19.594], [7.725, 8.937, 16.651], [6.061, 9.29, 22.177], [10.736, 3.623, 17.712], [8.325, 2.171, 16.637], [0.81, 2.292, 22.173], [2.804, 6.649, 12.983], [8.647, 4.042, 23.275], [1.924, 0.54, 21.885], [1.947, 9.347, 18.295], [0.812, 5.792, 22.176], [5.818, 9.436, 20.058], [7.055, 5.65, 18.27], [4.655, 7.547, 21.695], [4.686, 2.291, 23.644], [0.946, 4.281, 13.697], [9.922, 9.635, 14.923], [8.951, 1.017, 14.623], [8.259, 1.45, 12.2], [9.329, 4.031, 16.044], [7.32, 8.028, 14.328], [5.475, 2.57, 15.308], [0.722, 9.311, 20.033], [2.69, 8.026, 15.327], [8.23, 6.649, 11.934], [1.201, 3.011, 12.115], [2.877, 4.438, 14.447], [8.095, 0.844, 19.009], [4.454, 0.677, 15.747], [9.655, 7.642, 15.677], [6.781, 7.943, 12.355], [4.084, 4.149, 16.023], [10.468, 5.462, 15.157], [3.423, 7.957, 17.802], [4.168, 5.361, 12.863], [4.933, 8.452, 12.943], [0.714, 0.555, 18.041], [8.089, 3.776, 18.919]]}, "notes_on_the_results": {"known_limit": "Where our DFT code holds a lanthanide's 4f shell in the core, it uses pslibrary's PAW files with an added f projector. That projector was set by agreement with VASP, so a repeat in VASP isn't wholly independent. "}, "run_times": ["melt and quench of 2 cells with the learned potential PET-MAD, 64 runs (167 atoms): 2,367 to 5,759 s each on 4 vCPUs (AMD EPYC, Intel Xeon).", "r²SCAN relaxation in our DFT code, 127 runs (167 atoms): 127 to 958 s each on 16 vCPUs (AMD EPYC, Intel Xeon).", "HSE06 single point in our DFT code, 4 runs (167 atoms): 510 to 1,216 s each on 16 vCPUs (AMD EPYC, Intel Xeon)."]}